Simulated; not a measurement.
{"formula": "Pt3CuAg2", "space_group": "P-3m1", "property": "surface energy and work function", "of": {"face": "(0 0 0 1)", "terminations": ["Pt, with Ag at 2.39 Å, Pt at 4.78 Å and Cu at 6.86 Å beneath it as cut", "Ag, with Pt at 2.39 Å and Cu at 4.47 Å beneath it as cut"]}, "method": {"name": "r²SCAN on a slab", "program": "dft", "known_error": "In our r²SCAN tests, work functions were 0.2 eV too low on average and up to 0.7 (37 faces of 16 crystals), and five elements' mean surface energies within 21% of measurement; compounds' are untested."}, "notes": ["The surface stress is rough: in our test on one face of a metal, it went from 0.8 to 1.9 N/m with the mesh and the thickness.", "The cut breaks 45.0 Pt–Ag (2.88 Å) bonds per nm², for the two new faces together.", "The slab's two sides differ, so its energy and stress are their means, and any pair of numbers is in the order of the terminations.", "The slab is bare and stoichiometric. A learned potential (PET-OMat) chose its cut and starting positions, from which r²SCAN relaxed it, with its middle held. A reconstruction may have been missed, and no other thickness was tried.", "The values leave out spin–orbit coupling."], "values": {"mean_surface_energy_J_per_m2": 1.26, "work_function_eV": [5.85, 4.77], "mean_tensile_surface_stress_averaged_over_directions_N_per_m": 3.1, "outer_atoms_move_out_from_slab_middle_A": [{"Pt": -0.01}, {"Ag": 0.03}]}, "structure": {"cell": {"a": 2.773, "c": 13.713}, "sites": [["Pt", "1a", 0, 0, 0], ["Pt", "2d", "1/3", "2/3", 0.3488], ["Cu", "1b", 0, 0, 0.5], ["Ag", "2d", "1/3", "2/3", 0.8259]], "relaxed_in": "r²SCAN", "starting_structure": "a calculated one from the Open Quantum Materials Database", "slab": {"atoms": 6, "thickness_A": 13.7, "surface_cell": {"a": 2.77, "b": 2.77, "gamma": 120.0}}}, "ground_state": {"method": "r²SCAN", "program": "dft", "energy_above_hull_meV_per_atom": 4, "magnetic_order": "none"}, "notes_on_the_results": {"notes": ["Another cut of this face gives 1.23 J/m², as the mean of its two sides."]}, "run_times": {"this_property": ["The learned potential PET-OMat, first guess at the structure, which DFT may not use (6 atoms): 8 s on 4 vCPUs (AMD EPYC).", "The learned potential PET-OMat, screening and relaxations of candidate slabs, 3 runs (at most 112 atoms): from 36 s (1 face) to 2.5 min (14 faces) on 16 vCPUs, summing to 4.0 min.", "r²SCAN relaxation in a fixed cell, 2 runs (6 atoms, 169 k-points, cell with vacuum, 4 steps): 11 to 13 s each on 4 vCPUs (Intel Xeon).", "r²SCAN relaxation in a fixed cell, 4 runs (cell with vacuum, 4 steps): from 30 s (30 atoms, 39 k-points) to 5.3 min (60 atoms, 26 k-points) on 16 vCPUs (Intel Xeon), summing to 11 min.", "r²SCAN single point, 5 runs (6 atoms): from 14 s (400 k-points, cell with vacuum) to 91 s (2,240 k-points) on 4 vCPUs (Intel Xeon), summing to 3.8 min.", "r²SCAN single point, 5 runs: from 50 s (30 atoms, 80 k-points, cell with vacuum) to 2.4 min (60 atoms, 40 k-points, cell with vacuum) on 16 vCPUs (Intel Xeon), summing to 7.9 min.", "Together these used 6.3 vCPU-hours.", "These runs were for 6 cuts of its faces together."]}}